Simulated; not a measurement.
{"material": "amorphous Si₇₁Ca₂₉ oxide", "family": "silicate glasses and oxynitrides", "design": {"base": "Si", "second": "Ca", "second_percent": 29, "third": null, "third_percent": 0, "fourth": null, "fourth_percent": 0, "nitrogen": 0}, "nominal_atomic_percent": {"Ca": 10.7, "O": 63.1, "Si": 26.2}, "method": "One cell of this glass, which learned potentials quenched from the melt and DFT then relaxed. One cell's values scatter about the glass's. Springs kept the hot anions from pairing. So fast a quench leaves more disorder than a real glass has, and the composition may really crystallise or unmix. VASP then calculated the cells in r²SCAN+rVV10 at one k-point, without spin. A cell counts as relaxed if no force is over 0.15 eV/Å. A learned potential proposes how the ions follow a strain or a field, and directions in which it slides are pinned. That can leave one cell's modulus a fifth too high. The moduli are Voigt's averages, an upper bound. Neighbours are counted within 1.32 times the cation's usual distance to its three nearest anions, and their means are over the cations. The mean bond length averages each kind of bond's median. The formation energy is from the elements' crystals and molecules, whose runs had their own cutoff and k-meshes, with no correction. The electrons' responses are plain r²SCAN's. The spectrum is of independent electrons on a finer mesh, with the empty bands raised by HSE06's shift. Tauc's line is fitted where α is 30,000 to 200,000 per cm, and no gap is given where it ends well below the cells' lowest transitions. The index is at 633 nm, from ε∞ in a finite field, with that spectrum's dispersion.", "check_against_measurements": {"summary": "Against measurements on dense films and bulk glasses of oxides and oxynitrides, this method's mean error, and its root-mean-square error in a change, were: density 1% low and 5% (45 cases); Young's modulus 18% low and 21% (29 cases); index 1% high and 3% (34 cases); dielectric constant κ 3% low and 37% (76 cases); Tauc gap 13% low and 23% (31 cases, and 1 with no value). Over amorphous materials of all sorts, they were 1% high and 2% for 50 bond lengths, and 1% high and 13% for 53 coordination numbers. No formation energy or thermal conductivity was compared.", "properties": {"density": {"bar": "met", "least_change_taken_as_resolved": "12%"}, "Young's modulus": {"bar": "missed, with an error in a change of 21% (23% among films), against a bar of 11% and 64% for predicting no change", "least_change_taken_as_resolved": "26%"}, "refractive index": {"bar": "missed, with an error in a change of 4.1% among films, against a bar of 3.5% and 19% for predicting no change", "least_change_taken_as_resolved": "7%"}, "dielectric constant κ": {"bar": "missed, with an error in a change of 37% (45% among films), against a bar of 15% and 90% for predicting no change", "least_change_taken_as_resolved": "57%"}, "Tauc gap": {"bar": "missed, with an error in a change of 23%, against a bar of 9% and 39% for predicting no change", "least_change_taken_as_resolved": "26%"}, "mean bond length": {"bar": "missed, with an error in a change of 2.7% among films, against a bar of 2% and 22% for predicting no change", "least_change_taken_as_resolved": "4%"}, "mean coordination number": {"bar": "missed, with an error in a change of 13% (15% among films), against a bar of 10% and 69% for predicting no change", "least_change_taken_as_resolved": "17%"}}}, "atoms_in_the_cell": {"Ca": 11, "O": 63, "Si": 26}, "density_g_per_cm3": 2.599, "youngs_modulus_gpa": 68.212, "mean_coordination": 4.568, "mean_bond_length_angstrom": 1.924, "formation_energy_ev_per_atom": -3.104, "bulk_modulus_gpa": 46.917, "shear_modulus_gpa": 27.118, "failures": [], "structure_from_the_learned_potential": {"cubic_cell_side_angstrom": 11.202, "positions_angstrom": {"Ca": [[7.937, 7.081, 0.863], [5.779, 0.13, 6.53], [9.415, 1.788, 6.321], [1.171, 7.117, 0.313], [2.366, 6.174, 3.911], [6.588, 8.893, 3.073], [7.926, 1.981, 9.744], [2.157, 2.973, 7.387], [5.312, 3.667, 6.94], [5.347, 10.655, 11.067], [2.62, 10.388, 8.735]], "O": [[2.468, 10.415, 2.525], [3.521, 6.977, 11.055], [5.495, 2.551, 10.73], [2.477, 3.022, 4.472], [1.472, 7.841, 2.481], [9.153, 4.631, 3.756], [9.547, 3.5, 1.427], [4.027, 0.882, 3.815], [6.607, 9.315, 5.387], [5.065, 4.996, 0.294], [0.973, 1.425, 0.784], [0.665, 4.142, 0.38], [9.365, 5.312, 7.609], [7.52, 0.869, 5.174], [8.417, 10.066, 7.317], [9.875, 1.568, 8.577], [1.003, 2.524, 9.608], [0.24, 3.391, 3.302], [9.836, 0.204, 0.849], [7.672, 5.778, 5.51], [3.497, 5.859, 2.225], [10.886, 8.844, 7.809], [3.178, 5.07, 6.435], [0.327, 11.174, 9.959], [2.995, 3.13, 0.192], [6.589, 4.857, 3.224], [9.379, 1.963, 3.708], [0.925, 0.969, 4.42], [0.096, 9.896, 3.493], [3.774, 6.931, 8.313], [0.22, 2.999, 5.945], [7.991, 11.101, 2.689], [8.005, 7.036, 3.155], [1.209, 0.846, 7.697], [3.941, 0.697, 9.719], [8.035, 9.24, 0.991], [4.288, 9.189, 9.783], [3.226, 7.58, 5.733], [5.08, 3.221, 4.559], [0.674, 9.804, 0.899], [1.579, 8.323, 9.527], [5.115, 10.429, 2.052], [10.541, 10.665, 5.886], [3.991, 3.229, 8.666], [3.978, 1.789, 6.3], [8.288, 6.631, 9.608], [10.186, 6.112, 0.822], [6.996, 2.287, 2.929], [6.991, 7.892, 7.6], [9.126, 8.279, 5.911], [9.58, 4.386, 10.142], [1.334, 6.809, 7.299], [4.143, 9.476, 4.252], [3.972, 9.929, 6.91], [7.423, 0.419, 0.015], [6.097, 1.625, 8.377], [5.804, 7.061, 9.813], [10.915, 6.575, 9.316], [5.691, 7.335, 1.475], [7.792, 3.348, 6.647], [4.781, 3.134, 2.038], [1.801, 9.8, 5.456], [6.767, 5.342, 7.91]], "Si": [[1.453, 2.766, 11.164], [0.899, 2.588, 4.574], [5.89, 3.415, 3.158], [1.203, 9.405, 2.403], [7.989, 4.896, 6.829], [10.295, 4.579, 0.449], [0.609, 7.677, 8.466], [9.836, 3.376, 3.033], [7.879, 5.652, 3.884], [3.336, 9.236, 5.65], [0.149, 0.054, 0.365], [9.858, 9.478, 6.761], [2.929, 6.531, 7.004], [4.503, 6.345, 1.093], [8.317, 10.806, 1.075], [7.903, 1.18, 3.677], [9.57, 5.704, 9.161], [3.829, 2.158, 4.761], [4.241, 7.622, 9.719], [7.638, 8.806, 6.437], [4.556, 3.487, 0.484], [0.211, 1.216, 8.873], [3.956, 10.627, 3.095], [0.59, 10.661, 4.827], [4.783, 1.987, 9.3], [6.901, 6.762, 8.717]]}}, "structure_relaxed_by_dft": {"cubic_cell_side_angstrom": 11.166, "positions_angstrom": {"Ca": [[7.893, 7.056, 0.853], [5.761, 0.136, 6.513], [9.386, 1.773, 6.295], [1.152, 7.107, 0.315], [2.334, 6.144, 3.902], [6.582, 8.876, 3.055], [7.897, 1.988, 9.706], [2.141, 2.963, 7.375], [5.28, 3.692, 6.912], [5.334, 10.631, 11.02], [2.607, 10.355, 8.705]], "O": [[2.452, 10.39, 2.514], [3.499, 6.952, 11.039], [5.483, 2.548, 10.695], [2.48, 3.027, 4.434], [1.477, 7.806, 2.48], [9.142, 4.628, 3.759], [9.489, 3.483, 1.42], [4.026, 0.88, 3.808], [6.569, 9.284, 5.357], [5.072, 4.99, 0.299], [0.983, 1.407, 0.785], [0.649, 4.126, 0.38], [9.349, 5.313, 7.566], [7.485, 0.861, 5.162], [8.371, 10.03, 7.304], [9.833, 1.555, 8.538], [0.99, 2.509, 9.573], [0.246, 3.373, 3.267], [9.806, 0.209, 0.843], [7.619, 5.762, 5.491], [3.5, 5.81, 2.243], [10.846, 8.815, 7.8], [3.186, 5.033, 6.418], [0.322, 11.122, 9.917], [2.983, 3.136, 0.186], [6.583, 4.85, 3.192], [9.35, 1.95, 3.706], [0.94, 0.964, 4.413], [0.087, 9.859, 3.492], [3.771, 6.889, 8.3], [0.219, 3.005, 5.917], [7.97, 11.054, 2.677], [8.001, 7.033, 3.142], [1.201, 0.834, 7.65], [3.899, 0.713, 9.698], [8.004, 9.208, 0.958], [4.274, 9.168, 9.755], [3.242, 7.544, 5.717], [5.085, 3.213, 4.555], [0.663, 9.749, 0.892], [1.598, 8.298, 9.503], [5.107, 10.403, 2.031], [10.495, 10.634, 5.875], [3.98, 3.243, 8.643], [3.948, 1.796, 6.292], [8.277, 6.624, 9.571], [10.129, 6.096, 0.809], [6.978, 2.276, 2.904], [6.937, 7.866, 7.574], [9.089, 8.241, 5.899], [9.544, 4.358, 10.094], [1.341, 6.793, 7.268], [4.125, 9.444, 4.229], [3.973, 9.898, 6.896], [7.393, 0.436, 0.01], [6.071, 1.612, 8.351], [5.792, 7.044, 9.809], [10.908, 6.539, 9.295], [5.665, 7.334, 1.49], [7.774, 3.33, 6.626], [4.757, 3.124, 2.037], [1.793, 9.749, 5.457], [6.756, 5.315, 7.902]], "Si": [[1.447, 2.754, 11.129], [0.905, 2.586, 4.548], [5.877, 3.409, 3.144], [1.195, 9.368, 2.402], [7.969, 4.88, 6.802], [10.244, 4.56, 0.442], [0.621, 7.654, 8.444], [9.804, 3.362, 3.024], [7.862, 5.647, 3.868], [3.337, 9.199, 5.634], [0.153, 0.042, 0.36], [9.816, 9.445, 6.753], [2.935, 6.498, 6.982], [4.489, 6.328, 1.111], [8.289, 10.774, 1.059], [7.876, 1.168, 3.663], [9.552, 5.687, 9.125], [3.823, 2.159, 4.748], [4.224, 7.597, 9.704], [7.597, 8.774, 6.413], [4.542, 3.484, 0.484], [0.205, 1.201, 8.833], [3.945, 10.597, 3.074], [0.59, 10.624, 4.828], [4.76, 1.989, 9.27], [6.877, 6.744, 8.699]]}}, "run_times": ["melt and quench on the learned potential PET-MAD-S 1.6 (with VASP's single points, to correct its pressure), 6 runs (98 to 100 atoms): 3,131 to 7,551 s each on 4 vCPUs (AMD EPYC, Intel Xeon).", "r²SCAN+rVV10 relaxation in VASP, 6 runs (98 to 100 atoms): 306 to 1,075 s each on 16 vCPUs (AMD EPYC, Intel Xeon).", "r²SCAN response to a field in VASP, 4 runs (98 to 100 atoms): 1,116 to 2,593 s each on 16 vCPUs (AMD EPYC, Intel Xeon).", "r²SCAN response to a field in VASP (again, by damped steps, as the Born charges had missed their sum rule), 3 runs (98 to 100 atoms): 1,833 to 2,475 s each on 16 vCPUs (AMD EPYC).", "r²SCAN+rVV10 force constants in VASP, 4 runs (98 to 100 atoms): 472 to 927 s each on 16 vCPUs (AMD EPYC).", "r²SCAN+rVV10 elastic constants in VASP, with no result: 1,056 s on 16 vCPUs (AMD EPYC).", "HSE06 levels in VASP, 4 runs (98 to 100 atoms): 184 to 254 s each on 16 vCPUs (AMD EPYC, Intel Xeon).", "r²SCAN optical spectrum in VASP, 4 runs (98 to 100 atoms): 388 to 831 s each on 16 vCPUs (AMD EPYC, Intel Xeon).", "r²SCAN+rVV10 elastic constants in VASP, 5 runs (98 to 100 atoms): 746 to 1,060 s each on 16 vCPUs (AMD EPYC)."]}